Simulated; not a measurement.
{"formula": "CoNi3Si2", "space_group": "Ibam", "property": "orbital make-up of the electronic states", "method": {"name": "r²SCAN, with Löwdin's projections of the states", "program": "our DFT code", "known_error": "In our tests on 61 crystals, our DFT code and VASP agreed within 0.05 eV on a centre and 1 point on a share nine times in ten, but another choice of orbitals often changes a share by 10 to 60% of itself, and typically moves a centre by 0.1 eV, or by 0.3 for an early metal's d and 0.7 for a metal's p."}, "notes": ["Our DFT code projects the states on free atoms' orbitals, made orthogonal by Löwdin's method, and our own script averages over energy, so counts and shares are approximate.", "A shell's centre is the mean energy of the middle 80% of its filled states, over all its element's atoms, and its marks are the means around their 10% and 90% points. Its count includes its share of the bonds, so a formally empty shell has one too.", "Energies are from the Fermi level, and states are counted down to −12 eV, or −17 for Si 3p. A shell may have gaps between its marks, so its centre is a mean and needn't be a level. Weight in a distant band can pull a mark far out, and the centre too.", "Densities of states are of both spins, and are converged to about 5%, except beside narrow peaks and in dips. Those at the Fermi level are averaged over about 0.1 eV, so beside a steep edge they take in its tail.", "The rest of the states lies in shells that aren't named, such as most elements' outer s, or in no orbital, as between the atoms. Most metals' empty p shells aren't projected on, so their neighbours' counts and shares take in part of that weight.", "The remaining notes are on the crystal's structure and ground state.", "r²SCAN puts the magnetic metals Cr, Fe and Co too low in energy beside many of their compounds, so one that has been made can seem unstable, most of all where that element is among its competing phases."], "values": {"filled_shells": {"Co 3d": {"electrons_per_atom": 8.1, "centre_eV": -1.75, "lower_mark_eV": -4.3, "upper_mark_eV": -0.3}, "Ni 3d": {"electrons_per_atom": 8.9, "centre_eV": -2.15, "lower_mark_eV": -4.1, "upper_mark_eV": -0.8}, "Si 3p": {"electrons_per_atom": 3.0, "centre_eV": -4.37, "lower_mark_eV": -6.9, "upper_mark_eV": -1.7}}, "states_at_the_fermi_level_per_eV_per_atom": 0.49, "mean_states_per_eV_per_atom_in_ranges_from_the_fermi_level": {"−1.5 to 0 eV": 1.44, "−0.3 to 0 eV": 0.76, "0 to 0.3 eV": 0.34, "0 to 1.5 eV": 0.34}, "shares_at_the_fermi_level_percent": {"Ni 3d": 44, "Co 3d": 36, "Si 3p": 10, "the rest": 9}, "states_at_the_fermi_level_per_eV_per_atom_of_its_element": {"Co 3d": 1.06, "Ni 3d": 0.43, "Si 3p": 0.15}}, "structure": {"cell": {"a": 4.819, "b": 11.595, "c": 4.828}, "sites": [["Co", "4a", 0, 0, 0.25], ["Ni", "4b", 0.5, 0, 0.25], ["Ni", "8j", 0.2376, 0.3196, 0], ["Si", "8j", 0.2387, 0.1279, 0]], "relaxed_in": "r²SCAN", "starting_structure": "a calculated one from the Alexandria database"}, "ground_state": {"method": "r²SCAN", "program": "our DFT code", "energy_above_hull_meV_per_atom": 105, "magnetic_order": "none"}, "notes_on_the_results": {"notes": ["Within 1.5 eV of the Fermi level the density of states, per eV and atom and averaged over about 0.1 eV, is highest (2.48) at the lower end of that range. Within 1.5 eV of the Fermi level it is lowest (0.12) at +0.55 eV."]}, "run_times": {"this_property": ["Our DFT code, r²SCAN single point with density of states (12 atoms, 8×8×8 k-mesh, 15×15×15 k-mesh for the density of states): 24 s on 16 vCPUs (AMD EPYC)."]}}